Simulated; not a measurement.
{"formula": "ErIr2Si2", "space_group": "I4/mmm", "property": "electric field gradients and quadrupole couplings", "method": {"name": "r²SCAN", "program": "our DFT code", "known_error": "In our tests on 74 crystals, 83 quadrupole couplings of various elements lay typically 10% from the measured ones, and within 25% four times in five, though small ones can be far off."}, "notes": ["Spin–orbit coupling is left out, which can move the gradients at and beside Ir. In our tests it moved some heavy elements' by next to nothing, and Bi's in Bi₂Se₃ by over half.", "In our tests on five metals of lanthanides with 4f in the core, each relaxed in both codes, our DFT code's and VASP's gradients at atoms other than the lanthanide and Pt differed by up to a quarter, and small ones and their asymmetries by more.", "The remaining notes are on the crystal's structure and ground state.", "Er is calculated as trivalent, with its 4f electrons held in the core, so their moment and levels are left out. Its PAW file is pslibrary's, regenerated with an added f projector that was set by agreement with VASP.", "The ground state's values with spin–orbit coupling are our DFT code's without it, plus the changes that VASP finds in r²SCAN, since our DFT code can't add it with our PAW files that hold 4f electrons in the core."], "caution": "Some of these results are doubtful; see the notes after them.", "structure": {"cell": {"a": 4.048, "c": 9.86}, "sites": [["Er", "2a", 0, 0, 0], ["Ir", "4d", 0, 0.5, 0.25], ["Si", "4e", 0, 0, 0.3788]], "relaxed_in": "r²SCAN", "starting_structure": "a calculated one from the Materials Project"}, "values": {"sites": null}, "ground_state": {"method": "r²SCAN", "program": "our DFT code", "energy_above_hull_meV_per_atom": 0, "magnetic_order_without_4f_moments": "none"}, "notes_on_the_results": {"notes": ["The gradients are for atoms at rest. Vzz is the tensor's principal value of largest size, in 10²¹ V/m², and η its asymmetry. C_Q is the size of eQVzz/h, for ¹⁹¹Ir, which has spin 3/2 and Q = +816 mb (Stone, IAEA, INDC(NDS)-0833, 2021). None is given as a value, since a gradient at Ir didn't settle.", "The gradient at Ir didn't settle, since its Vzz of about −0.13 changes by 0.22 on a coarser mesh of k-points.", "Vzz at other sites: Er −8.62, Si −0.05. Vzz at Er is unsure, since the 4f electrons are frozen as a round shell, which leaves out their own gradient.", "At another element's site that isn't called unsure, a coarser mesh of k-points may change the gradient by up to a quarter, or by 0.04 × 10²¹ V/m² where it is small.", "The remaining notes are on the crystal's structure and ground state.", "Learned potentials relaxed some other structures of this formula and put them higher, and DFT didn't calculate them, so one may still be lower."]}, "run_times": {"this_property": ["Our DFT code, r²SCAN single point with electric field gradients, 2 runs (5 atoms, 800 eV cutoff): 26 s (2,304 k-points) and 51 s (4,800 k-points) on 4 vCPUs (AMD EPYC)."]}}